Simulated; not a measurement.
{"formula": "KBa2LaS4", "space_group": "P2/m", "property": "refractive index and optical absorption", "method": {"name": "r²SCAN+rVV10 by independent particles, moved to HSE06's gap, without excitons, local fields, phonons or spin–orbit coupling", "program": "dft", "known_error": "In our tests on 54 crystals with direct gaps over 1.2 eV, it missed the refractive index measured below the gap by 3% on average, while Abbe numbers were about a quarter too high, and absorption near the edge was often only half the measured."}, "notes": ["r²SCAN+rVV10 misplaces the f levels of La, so the transitions from or to them are unreliable.", "The onsets share the error of HSE06's gap. In our tests on 150 semiconductors to which it gave 1 to 4 eV, HSE06 missed the measured gap by 0.3 eV on average, and was up to about 1 eV too narrow in ionic ones.", "The remaining notes are on the crystal's structure and ground state.", "The gap in r²SCAN+rVV10 is typically 20 to 30% too narrow, by our tests."], "structure": {"cell": {"a": 7.572, "b": 4.409, "c": 7.628, "beta": 108.71}, "sites": [["K", "1a", 0, 0, 0], ["Ba", "1e", 0.5, 0.5, 0], ["Ba", "1g", 0.5, 0, 0.5], ["La", "1f", 0, 0.5, 0.5], ["S", "2m", 0.2306, 0, 0.7302], ["S", "2n", 0.2405, 0.5, 0.2699]], "relaxed_in": "r²SCAN+rVV10", "starting_structure": "a calculated one from the Alexandria database"}, "values": {"refractive_index_at_long_wavelengths": 2.16, "electronic_permittivity": 4.68, "refractive_index_at_589_nm": 2.29, "refractive_index_at_589_nm_by_polarisation": {"at 42° from c": 2.24, "along b": 2.27, "at 23° from a": 2.35}, "birefringence_at_long_wavelengths": 0.08, "birefringence_at_589_nm": 0.107, "abbe_number": null, "onset_of_direct_absorption_at_1_per_μm_eV": 3.06, "onset_above_band_gap_eV": 0.69, "onset_of_direct_absorption_at_10_per_μm_eV": 3.39, "direct_absorption_at_589_nm_per_μm": 0, "efficiency_of_an_ideal_solar_cell_0.5_μm_thick_by_direct_absorption_percent": 6.4}, "ground_state": {"method": "r²SCAN+rVV10", "program": "dft", "energy_above_hull_meV_per_atom": 63, "magnetic_order": "none"}, "notes_on_the_results": {"notes": ["Every transition is moved up by 0.56 eV, which makes the least direct gap 2.37 eV, as in HSE06. That is also its band gap.", "The transition across r²SCAN+rVV10's least direct gap, at Γ, is weak: its Kane energy 2|p|²/m is 0.09 eV, as a mean over polarisations. The first transition at that point whose mean Kane energy is 1 eV or more lies 0.91 eV higher.", "Direct absorption that is under 1 per μm, but can still matter in a thick piece, begins at the least direct gap of 2.37 eV.", "Some polarisation reaches 1 per μm at 3.05 eV, and at 3.14 eV all of them do, a spread of 0.09 eV. The first polarisation lies at 19° from a and the last at 45° from c, 83° apart.", "Up to 9 eV, the mean ε₂, smoothed by 0.1 eV, has peaks of 6.4 at 6.6 eV and 5.4 at 8.0 eV.", "The mean index rises by 0.1159 from 656 to 486 nm, for an Abbe number of 11.1, which doesn't count, since the crystal absorbs at or near those wavelengths.", "Sunlight (AM1.5G) offers 7.9 mA/cm² above the band gap of 2.37 eV, of which a film 500 nm thick on a mirror, with no reflection at its front, absorbs 3.4. With only the radiative loss of a perfect absorber with that gap, a film's efficiency would be 6.4%."]}, "run_times": {"this_property": ["HSE06 single point with band energies (8 atoms, 45 k-points, bands at 7 k-points): 10 s on 16 vCPUs (Intel Xeon).", "r²SCAN+rVV10 single point with independent-particle optics (8 atoms, 80 k-points, 97 bands, k·p interpolation between the k-points): 63 s on 4 vCPUs (Intel Xeon).", "r²SCAN+rVV10 single point with independent-particle optics (8 atoms, 80 k-points, 1 k-point for the optics, 38 empty bands): 31 s on 4 vCPUs (Intel Xeon).", "Together these used 8.9 vCPU-minutes."]}}